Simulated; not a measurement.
{"formula": "BaZn2O3", "space_group": "Immm", "property": "point defect", "of": {"defect": "interstitial Zn"}, "method": {"name": "HSE06 supercell at one k-point, with the atoms held where r²SCAN left them after a search in PBEsol, and corrected for its size", "program": "VASP 6.6.1, with our DFT code for the band gap and the permittivities, and pydefect 0.10.1 for the correction", "known_error": "This sort of defect wasn't checked systematically, but donors' levels deeper than 0.1 eV were 0.3 eV from measured ones on average, and anion vacancies' 0.5 eV."}, "notes": ["Charges from +2 to 0 were calculated, in a supercell of 54 atoms whose images lie 9.9 Å apart. There, at one mean-value k-point, away from Γ, VASP relaxed seven defect structures with PBEsol, and then, with r²SCAN, the best at each charge that the defect held. A relaxation stops, often at its first step in the second functional, once it is predicted to gain under 4 meV more in the first or 8 meV in the second, and that gain is counted. One that runs out of steps may have up to 50 meV left. The size correction (after Kumagai and Oba) uses a static permittivity of 16 to 39 by axis.", "Only its likeliest places were calculated, so a lower one may have been missed. Only the nearest neighbours are listed, so longer bonds may be left out.", "The remaining notes are on the crystal's structure and ground state.", "The gap of an oxide of Zn, Cd, In or tetravalent Sn in r²SCAN is often half the real one."], "caution": "Some of these results are doubtful; see the notes after them.", "values": {"host_band_gap_eV": 3.15, "stable_charges": null, "transition_levels": [{"charges": "+2/0", "above_valence_band_eV": null, "below_conduction_band_eV": null}]}, "structure": {"cell": {"a": 3.531, "b": 4.31, "c": 10.47}, "sites": [["Ba", "2a", 0, 0, 0], ["Zn", "4i", 0, 0, 0.3111], ["O", "2c", 0.5, 0.5, 0], ["O", "4j", 0.5, 0, 0.2146]], "relaxed_in": "r²SCAN", "starting_structure": "a calculated one from the Alexandria database"}, "ground_state": {"method": "r²SCAN", "program": "our DFT code", "energy_above_hull_meV_per_atom": 23, "magnetic_order": "none"}, "notes_on_the_results": {"notes": ["VASP then ran HSE06 on four of the defect's structures and on the perfect cell, with the atoms held. Those are the states that were stable in r²SCAN or might become so, and the hybrid hasn't tested any other charge. The valence-band top is the perfect cell's highest level, moved by r²SCAN's step from its k-point to the true top, and the gap of 3.2 eV is HSE06's by our DFT code.", "As the Fermi level rises through the gap, the defect's charge seems to go from +2 to 0. (+2/0) isn't settled: at a charge of +1, the study in r²SCAN, with self-interaction taken out, traps its electron, and the hybrid binds it less than that study does, and by under 0.6 eV if at all, on a structure from that study. Whatever that state's energy, the charges +2 and 0 cross 2.82 eV above the valence-band top and 0.33 eV below the conduction-band bottom. The charge of 0 may not be stable at all, since the state at a charge of +1 may lie lower. No negative state was found to be stable in the gap.", "Counting from the valence-band top, the study from r²SCAN's energies, in the same gap, has (+2/+1) at 2.72 eV; (+1/0) unsettled at 2.98 eV. That study's energy at a charge of +1 isn't plain r²SCAN's, whose self-interaction tends to spread a carrier. The trapped electron's energy is taken from its orbital, as calculated in the same structure without that carrier. Not all of that study's levels are settled.", "At a charge of +2, it has 3 O at 1.90 to 1.93 Å. At a charge of 0, it has 2 O at 2.18 Å and 4 Zn at 2.57 to 2.61 Å.", "With self-interaction taken out, the study in r²SCAN traps an electron 0.44 eV from the conduction-band bottom, at a charge of +1. Methods can differ by half an eV or more on such a carrier, even on one structure.", "No run was made at a negative charge, since the search stops where PBEsol shows no level of the defect's own for more electrons, so such a state isn't ruled out.", "These further numbers aren't settled. A state at a charge of +1 isn't counted, since a carrier is bound less than in r²SCAN with its self-interaction taken out. If it is counted, then by HSE06's own states, at +2, +1 and 0, the metastable (+2/+1) lies 0.08 eV below the conduction-band bottom.", "HSE06 often makes so wide a gap too narrow, by a few tenths of an eV or, in the widest, by over 2 eV, so levels may lie further from one edge or both than is given, and one just inside the true gap may be missed."]}, "run_times": {"this_property": ["Our DFT code, r²SCAN single point (6 atoms, 128 k-points): 3 s on 4 vCPUs (AMD EPYC 9R14).", "Our DFT code, HSE06 single point (6 atoms, 128 k-points): 16 s on 16 vCPUs (AMD EPYC).", "Our DFT code, r²SCAN single point with band energies (6 atoms, 243 k-points, bands at 4 k-points): 7 s on 4 vCPUs (Intel Xeon).", "Our DFT code, r²SCAN DFPT Γ-point phonons, permittivity and Born charges with their ground state (6 atoms, 200 k-points, further k-points of its own for the field's response): 15 s on 16 vCPUs (AMD EPYC).", "pydefect, finite-size charge corrections, 18 runs: 2 to 5 s each on 4 vCPUs, summing to 47 s.", "Its runs, timed or not, include those on the perfect crystal, and the semilocal search for the defect's structures."]}}